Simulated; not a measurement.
{"formula": "ScCo5Ga7", "space_group": "Imm2", "property": "magnetic ground state among collinear orders", "method": {"name": "r²SCAN", "program": "dft", "known_error": "On metals of V to Ni other than oxides and halides in our tests, it told rightly whether a magnet has a net moment or is an antiferromagnet in 82 of 96, made strong magnets' net moments 14% too large on average, and gave moments to 13 of 22 that have no magnetic order. Its competing phases and elements may have used any of our builds. Put on one zero, their energies agreed within 0.13 meV per atom in nine of ten, but about one magnetic run in fifty ended in another state."}, "notes": ["The moments are spins alone, and a site's is that within a sphere whose radius is about 0.4 of its atom's shortest bond.", "A label such as Co1 counts that element's sites, in the structure's order.", "Moments that are too large can reverse the polarisation's sign, as they do in iron.", "r²SCAN puts the magnetic metals Cr, Fe and Co too low in energy beside many of their compounds, so one that has been made can seem unstable, most of all where that element is among its competing phases.", "In our tests r²SCAN made most magnetic metals' net moments too large, a few by over half. A weak moment can be several times too large, and even a large one may not be real."], "caution": "Some of these results are doubtful; see the notes after them.", "values": {"magnetic_order": "ferromagnetic", "kind_of_order_is_decided_in_this_method": true, "net_moment_μB_per_formula_unit": 6.27, "magnetisation_T": 0.41, "site_moments_μB": {"Co1": 1.35, "Co2": 1.4, "Ga2": -0.03, "Ga4": -0.03}, "spin_polarisation_at_fermi_level_percent": -31, "list_of_orders": [{"order": "parallel spins", "energy_meV_per_magnetic_atom": 0}, {"order": "spins opposed in none of the Co2–Co2 pairs at 2.39 Å, none of the Co1–Co2 pairs at 2.54 Å, 2/3 of the Co2–Co2 pairs at 4.19 Å and all of the Co1–Co2 pairs at 4.69 Å", "energy_meV_per_magnetic_atom": 6.6}, {"order": "spins opposed in none of the Co2–Co2 pairs at 2.39 Å, none of the Co1–Co2 pairs at 2.54 Å, 2/3 of the Co2–Co2 pairs at 4.19 Å and half of the Co1–Co2 pairs at 4.69 Å", "energy_meV_per_magnetic_atom": 12.2}, {"order": "spins opposed in all of the Co2–Co2 pairs at 2.39 Å, none of the Co1–Co2 pairs at 2.54 Å, 2/3 of the Co2–Co2 pairs at 4.19 Å and half of the Co1–Co2 pairs at 4.69 Å", "energy_meV_per_magnetic_atom": 88}]}, "structure": {"cell": {"a": 4.891, "b": 8.593, "c": 8.388}, "sites": [["Sc", "2a", 0, 0, 0], ["Co", "2b", 0, 0.5, 0.2728], ["Co", "8e", 0.2448, 0.2567, 0.7523], ["Ga", "2a", 0, 0, 0.3512], ["Ga", "2a", 0, 0, 0.6676], ["Ga", "2b", 0, 0.5, 0.7311], ["Ga", "4d", 0, 0.3068, 0.4922], ["Ga", "4d", 0, 0.3422, 0.0162]], "relaxed_in": "r²SCAN", "starting_structure": "a calculated one from the Alexandria database"}, "ground_state": {"method": "r²SCAN", "program": "dft", "energy_above_hull_meV_per_atom": 44}, "notes_on_the_results": {"notes": ["By their coarse meshes of k-points, the list's energies can be several meV off.", "The polarisation is averaged over about 0.1 eV, and is negative since it favours the minority spin.", "This is the lowest state found from 13 collinear starts. The list's distances and energies, per Co, are from rougher runs with fewer k-points, on the structure relaxed from parallel spins. With the two compared states relaxed and with the full k-points, the best other state lies 4.8 meV per Co higher. The list leaves out further states, from +31 up."]}}